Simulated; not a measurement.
{"property": "energy of a planar fault in a random alloy", "host": "CdTe", "host_structure": "zinc-blende", "alloy": "Cd(1−x)Zn(x)Te at x = 0.25", "fault": "intrinsic stacking fault on (1 1 1)", "series": ["The intrinsic stacking fault on (1 1 1) in zinc-blende Cd(1−x)Zn(x)Te"], "definition": "The energy is the excess over the same cell before it slips, for each unit of area. It's the mean over six planes, each slipped in turn in its three directions, with no atoms changing places, and so with no segregation. The alloy is taken as random, in the host's structure, and needn't be stable so.", "method": "r²SCAN, with plane waves and PAW, in a leaning periodic cell of 144 atoms with no vacuum, and one fault in its 22 Å. The cell is a special quasirandom one of our own making, with as many guests in each plane, annealed so that their pairs, and the changes in those on slipping, are near a random alloy's. Its volume and atoms were relaxed. After each slip the atoms and the cell's height relaxed again. The plane waves faded out smoothly about a cutoff of 390 eV, with Gaussian smearing of 0.02 eV, and energies are taken to zero width. The k-mesh was 2×2×1, shifted off Γ. The DFT code's search for lower electronic states ran on each final structure, and included magnetic ones. HSE06 and PBEsol repeated every slip as single points on r²SCAN's structures, at 300 and 300 eV. The structures were scaled by 0.990 for PBEsol, which brings the pure host to that functional's own volume. There is no spin–orbit coupling, and no vibration or temperature. r²SCAN took 3 such cells, from different seeds, and the energy is their mean. The other methods took the first alone, and add r²SCAN's change from that to the mean. The details below are the first's.", "known_errors": "The changes from the pure host missed their check against six measured alloys, of Cu, Ag, Ni and Ge. All fell, as measured, but five fell too far, and the median error was 91% (19 mJ/m²). In Cu that can take the energy below zero, where the measured ones stay positive. The one semiconductor was GeSi, whose measured change is within its own error. Real alloys needn't be random. Denser k-meshes moved three metallic alloys' energies by about 2 mJ/m² or less, which is up to a third of a small one. Six pure metals in this short cell were within 3 mJ/m² of their own records, which is 16% for Ag. Dilute cells from different seeds can be alike, and then understate the error.", "fault_energy_mJ_per_m2": {"r2SCAN": 11.5, "HSE06": 10.9, "PBEsol": 13.2}, "agreement": "The methods agree on the sign. They span 2.3, or 19% of their mean size.", "by_cell_r2SCAN_mJ_per_m2": [11.2, 11.7, 11.8], "by_slip_mJ_per_m2": {"r2SCAN": [10.3, 11.0, 11.2, 11.5, 9.2, 8.6, 14.5, 10.7, 12.4, 8.8, 11.2, 15.0, 12.0, 9.8, 10.1, 10.5, 11.9, 11.9], "HSE06": [9.8, 10.4, 10.6, 10.8, 8.8, 8.3, 13.2, 10.1, 11.4, 8.5, 10.3, 13.9, 11.4, 9.2, 9.6, 10.0, 11.3, 11.2], "PBEsol": [11.9, 12.6, 12.9, 13.1, 11.0, 10.3, 15.9, 12.3, 13.8, 10.6, 12.7, 16.4, 13.7, 11.5, 11.9, 12.2, 13.6, 13.5]}, "standard_deviation_of_single_slips_r2SCAN_mJ_per_m2": 1.7, "at_the_fault_r2SCAN": {"on_the_coarser_mesh_mJ_per_m2": 11.2, "expansion_along_the_normal_ang": 0.02, "bonds_across_a_plane": {"Cd–Te": {"count": 27.0, "mean_ang": 2.835}, "Te–Zn": {"count": 9.0, "mean_ang": 2.672}}}, "before_the_slip_r2SCAN": {"a_ang": 6.444, "a_over_the_host's": 0.9826, "bonds_in_the_cell": {"Cd–Te": {"count": 216.0, "mean_ang": 2.833}, "Te–Zn": {"count": 72.0, "mean_ang": 2.672}}, "mean_bader_charges_e": {"Cd": 0.61, "Zn": 0.62, "Te": -0.62}, "cell_ang": [[13.669, -7.892, 0.0], [0.0, 15.784, 0.0], [0.0, 0.0, 22.321]], "atoms_ang": ["Cd 2.202 1.334 0.505", "Cd 4.547 5.340 0.434", "Cd 6.805 1.339 0.415", "Cd 9.067 5.329 0.399", "Cd 11.485 1.273 0.506", "Cd 0.011 13.073 0.494", "Zn 2.310 9.196 0.532", "Cd 4.558 -2.738 0.455", "Zn 6.803 9.247 0.416", "Cd 9.103 -2.694 0.424", "Cd 11.356 -6.560 0.452", "Zn 0.041 5.255 0.532", "Te 2.145 1.351 3.338", "Te 4.584 5.295 3.255", "Te 6.829 1.321 3.241", "Te 9.125 5.314 3.227", "Te 11.541 1.336 3.335", "Te -0.031 13.010 3.321", "Te 2.278 9.321 3.210", "Te 4.516 -2.749 3.287", "Te 6.736 9.325 3.110", "Te 9.115 -2.652 3.249", "Te 11.484 -6.529 3.289", "Te 0.034 5.109 3.198", "Cd 4.521 2.638 4.203", "Cd 6.853 6.695 4.171", "Cd 9.157 2.646 4.173", "Cd 11.416 6.603 4.271", "Zn 0.056 10.500 4.165", "Cd 2.233 -1.344 4.214", "Zn 4.524 10.500 4.094", "Cd 6.803 -1.347 4.179", "Cd 9.099 -5.305 4.228", "Cd 11.454 -1.370 4.177", "Zn -0.026 2.626 4.215", "Cd 2.253 6.625 4.124", "Te 4.596 2.668 7.022", "Te 7.015 6.697 7.003", "Te 9.135 2.623 6.997", "Te 11.375 6.734 7.109", "Te -0.025 10.508 6.828", "Te 2.108 -1.216 7.034", "Te 4.546 10.508 6.773", "Te 6.803 -1.365 6.998", "Te 9.220 -5.354 7.073", "Te 11.409 -1.528 7.006", "Te -0.091 2.587 6.912", "Te 2.313 6.574 6.955", "Zn -0.067 0.084 7.875", "Cd 2.225 3.914 7.913", "Cd 4.506 -0.004 7.923", "Cd 6.889 4.035 7.981", "Cd 9.147 -0.064 7.886", "Cd 11.419 4.015 7.912", "Cd -0.016 7.871 7.874", "Cd 2.262 11.846 7.821", "Cd 4.621 7.907 7.916", "Cd 6.842 -4.044 7.896", "Zn 9.151 7.930 7.998", "Zn 11.414 -4.053 7.865", "Te 0.009 0.070 10.540", "Te 2.458 4.029 10.745", "Te 4.590 -0.039 10.737", "Te 6.873 4.095 10.822", "Te 9.110 -0.031 10.704", "Te 11.252 4.072 10.748", "Te 0.017 7.949 10.697", "Te 2.222 11.837 10.658", "Te 4.667 7.827 10.761", "Te 6.795 -4.153 10.733", "Te 8.982 7.854 10.678", "Te 11.432 -3.980 10.529", "Cd 2.299 1.339 11.639", "Zn 4.639 5.304 11.631", "Cd 6.852 1.379 11.643", "Zn 9.085 5.358 11.631", "Cd 11.368 1.381 11.634", "Cd -0.046 13.239 11.651", "Cd 2.361 9.204 11.665", "Cd 4.543 -2.705 11.683", "Zn 6.818 9.127 11.639", "Cd 9.107 -2.728 11.569", "Cd 11.334 -6.616 11.568", "Cd 0.038 5.262 11.564", "Te 2.298 1.151 14.467", "Te 4.597 5.251 14.293", "Te 6.857 1.272 14.460", "Te 9.226 5.384 14.307", "Te 11.419 1.361 14.449", "Te -0.038 13.328 14.507", "Te 2.394 9.307 14.491", "Te 4.401 -2.701 14.515", "Te 6.705 9.269 14.316", "Te 9.111 -2.677 14.403", "Te 11.352 -6.680 14.409", "Te 0.021 5.230 14.389", "Cd 4.551 2.623 15.356", "Cd 6.867 6.615 15.332", "Cd 9.111 2.736 15.329", "Zn 11.364 6.619 15.334", "Cd 0.043 10.621 15.362", "Zn 2.239 -1.358 15.363", "Zn 4.584 10.551 15.332", "Cd 6.777 -1.407 15.386", "Cd 9.054 -5.327 15.375", "Cd 11.402 -1.315 15.350", "Cd 0.000 2.556 15.324", "Cd 2.323 6.598 15.309", "Te 4.676 2.700 18.190", "Te 6.929 6.525 18.187", "Te 8.974 2.699 18.157", "Te 11.204 6.677 18.019", "Te -0.025 10.532 18.182", "Te 2.268 -1.322 18.017", "Te 4.701 10.556 18.008", "Te 6.842 -1.503 18.218", "Te 9.001 -5.354 18.218", "Te 11.400 -1.307 18.171", "Te -0.001 2.634 18.138", "Te 2.341 6.605 18.138", "Cd -0.068 -0.053 18.994", "Cd 2.305 3.953 19.101", "Cd 4.571 -0.013 19.047", "Zn 6.841 3.996 19.048", "Cd 9.075 0.017 19.066", "Cd 11.321 4.024 19.022", "Cd 0.042 7.876 19.179", "Cd 2.355 11.807 19.017", "Cd 4.639 7.939 19.102", "Zn 6.840 -4.036 19.054", "Zn 9.043 7.897 19.069", "Cd 11.337 -3.978 19.093", "Te -0.042 -0.067 21.827", "Te 2.188 4.013 21.923", "Te 4.493 -0.047 21.879", "Te 6.793 3.978 21.702", "Te 9.139 -0.004 21.887", "Te 11.356 3.928 21.841", "Te 0.175 7.800 22.022", "Te 2.270 11.661 21.856", "Te 4.555 8.054 21.943", "Te 6.838 -4.073 21.729", "Te 8.982 8.000 21.761", "Te 11.537 -3.866 21.913"]}, "run_times": ["r²SCAN relaxation of the perfect crystal, in the DFT code (2 atoms): 9 s on 8 vCPUs (AMD EPYC).", "r²SCAN relaxation and single point of the perfect alloy, in the DFT code, 3 runs (144 atoms): 731 to 1,475 s each on 16 vCPUs (AMD EPYC, Intel Xeon).", "r²SCAN relaxation and single point of the alloy, slipped on one plane, in the DFT code, 54 runs (144 atoms): 489 to 3,585 s each on 16 vCPUs (AMD EPYC, Intel Xeon, Intel Xeon 6975P-C).", "HSE06 single points on r²SCAN's structures, in the DFT code (144 atoms): 452 s on one H100.", "PBEsol search for the perfect crystal's volume, in the DFT code (2 atoms): 4 s on 8 vCPUs (AMD EPYC).", "PBEsol single points on r²SCAN's structures, in the DFT code, 19 runs (144 atoms): 95 to 224 s each on 16 vCPUs (AMD EPYC, AMD EPYC 9755, Intel Xeon, Intel Xeon 6975P-C)."]}